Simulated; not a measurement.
{"formula": "Li2Mg2(SO4)3", "space_group": "Pbcn", "property": "point defect", "of": {"defect": "O vacancy", "site": ["O", "8d", 0.1819, 0.1671, 0.7432]}, "method": {"name": "DD-RSH-CAM supercell at one k-point, with the atoms held where r²SCAN left them after a search in PBEsol, and corrected for its size", "program": "VASP 6.6.1, with our DFT code for the band gap and the permittivities, and pydefect 0.10.1 for the correction", "known_error": "Seven anion vacancies' levels were 0.2 eV from measured ones on average."}, "notes": ["Only the nearest neighbours are listed, so longer bonds may be left out.", "In our tests on nine oxides of Zn, Cd or main-group metals, DD-RSH-CAM's gap was always wider than the measured one, by 0.7 eV on average. So this gap may be too wide, and levels may lie nearer one edge or both than is given.", "The remaining notes are on the crystal's structure and ground state.", "The gap in r²SCAN is typically 20 to 30% too narrow, by our tests."], "caution": "Some of these results are doubtful; see the notes after them.", "structure": {"cell": {"a": 12.143, "b": 8.56, "c": 8.707}, "sites": [["Li", "8d", 0.1808, 0.2146, 0.2233], ["Mg", "8d", 0.1106, 0.2542, 0.5417], ["S", "4c", 0, 0.4528, 0.25], ["S", "8d", 0.1484, 0.1049, 0.8953], ["O", "8d", 0.0353, 0.1483, 0.9305], ["O", "8d", 0.0629, 0.4535, 0.6412], ["O", "8d", 0.0786, 0.3491, 0.332], ["O", "8d", 0.16, 0.0672, 0.3925], ["O", "8d", 0.1819, 0.1671, 0.7432], ["O", "8d", 0.2226, 0.1697, 0.015]], "relaxed_in": "r²SCAN", "starting_structure": "a measured one from the Crystallography Open Database"}, "values": {"host_band_gap_eV": 11.05, "stable_charges": [2, 0], "further_charges_may_be_stable": true, "transition_levels": [{"charges": "+2/0", "above_valence_band_eV": 3.91, "below_conduction_band_eV": 7.14}]}, "ground_state": {"method": "r²SCAN", "program": "our DFT code", "energy_above_hull_meV_per_atom": 0, "magnetic_order": "none"}, "notes_on_the_results": {"notes": ["Charges from +2 to 0 were calculated, in a supercell of 76 atoms whose images lie 8.6 Å apart. There, at one mean-value k-point, away from Γ, VASP relaxed eight defect structures with PBEsol, and then, with r²SCAN, the best at each charge that the defect held. A relaxation stops, often at its first step in the second functional, once it is predicted to gain under 4 meV more in the first or 8 meV in the second, and that gain is counted. One that runs out of steps may have up to 50 meV left. The size correction (after Kumagai and Oba) uses a static permittivity of 5.2 to 5.5 by axis. Of two sites it is on the one that is lowest at a charge of +2, by 0.35 eV in PBEsol. Its other charges were started only there, and on another site its levels may differ. Of the six sites that O has, only three were calculated.", "VASP then ran DD-RSH-CAM on three of the defect's structures and on the perfect cell, with the atoms held. Those are the states that were stable in r²SCAN or might become so, and the hybrid hasn't tested any other charge. The valence-band top is the perfect cell's highest level, moved by r²SCAN's step from its k-point to the true top, and the gap of 11.0 eV is DD-RSH-CAM's by our DFT code. DD-RSH-CAM's share of exact exchange falls from 100% at short range to 43% at long range, which is the inverse of the crystal's electronic permittivity, and is half way between at 0.3 Å.", "As the Fermi level rises through the gap, the defect's charge goes from +2 to 0. (+2/0) lies 3.91 eV above the valence-band top and 7.14 eV below the conduction-band bottom. It takes more than one electron at once, but there the charge +1 lies 0.01 eV higher, so near that a negative U isn't shown. No negative state was found to be stable in the gap.", "Counting from the valence-band top, the study from r²SCAN's energies, in HSE06's gap of 7.8 eV, has (+2/+1) at 1.38 eV; (+1/0) at 1.65 eV. That puts (+2/+1) 6.38 eV and (+1/0) 6.12 eV below HSE06's conduction-band bottom.", "At a charge of +2, one S atom nearby moves 1.3 Å away from the site, and then has 4 O at 1.42 to 1.73 Å. At a charge of 0, its nearest S (at first 1.48 Å away) moves about 0.15 Å inwards.", "At a charge of +2, DD-RSH-CAM leaves a force of 2.3 eV/Å, net of any in the perfect cell, on an atom, so that state might gain up to some tenths of an eV by relaxing.", "It didn't settle on every site, so a lower one may have been missed. No run was made at a negative charge, since the search stops where PBEsol shows no level of the defect's own for more electrons, so such a state isn't ruled out."]}, "run_times": {"this_property": ["Our DFT code, r²SCAN DFPT permittivity and Born charges with their ground state (76 atoms, 18 k-points, further k-points of its own for the field's response): 1.8 min on 16 vCPUs (Intel Xeon).", "Our DFT code, RPA@r²SCAN dielectric matrix at one q-point with its ground state (76 atoms, 1 k-point, 3,775 empty bands, 100 eV screening cutoff): 8.0 min on 16 vCPUs (Intel Xeon).", "Our DFT code, DD-RSH-CAM single point (76 atoms, 8 k-points): 7.5 min on 32 vCPUs (Intel Xeon).", "Our DFT code, r²SCAN single point (76 atoms, 18 k-points): 9 s on 16 vCPUs (AMD EPYC).", "Our DFT code, HSE06 single point (76 atoms, 8 k-points): 5.8 min on 32 vCPUs (Intel Xeon).", "Our DFT code, r²SCAN single point with band energies (76 atoms, 24 k-points, bands at 4 k-points): 12 s on 16 vCPUs (AMD EPYC).", "Our DFT code, r²SCAN DFPT Γ-point phonons, permittivity and Born charges with their ground state (76 atoms, 18 k-points, further k-points of its own for the field's response): 9.7 min on 16 vCPUs (Intel Xeon).", "pydefect, finite-size charge corrections, 10 runs: 2 to 3 s each on 4 vCPUs, summing to 22 s.", "Its runs, timed or not, include those on the perfect crystal, and the semilocal search for the defect's structures."]}}